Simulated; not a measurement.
{"formula": "Sc12TiIn3", "space_group": "P4/mmm", "property": "electric field gradients and quadrupole couplings", "method": {"name": "r²SCAN", "program": "dft", "known_error": "In our tests on 74 crystals, none a known magnet or with a U, 83 quadrupole couplings lay typically 10% from the measured ones, but small ones can be far off, and in four salts with nearly degenerate d orbitals Fe's Mössbauer splittings were mostly 1.6 to 3 times too large."}, "notes": ["The gradients are for atoms at rest. Vzz is the tensor's principal value of largest size. A coupling is the size of eQVzz/h, for the isotope's tabulated quadrupole moment Q (Stone, IAEA, INDC(NDS)-0833, 2021). A site's number counts its element's sites in the structure's order.", "Spin–orbit coupling is left out, which can move the gradients at and beside In. In our tests it moved some heavy elements' by next to nothing, and Bi's in Bi₂Se₃ by over half.", "The gradients are those of the magnetic state, whose order, uneven filling of the orbitals or slight distortion can give a site a gradient or an asymmetry that the structure's symmetry forbids. Where it makes a site's atoms differ, the largest is given. An NQR line leaves out the hyperfine field of that order, which would split it.", "The remaining notes are on the crystal's structure and ground state.", "r²SCAN can give a metal moments that are too large, or that the real one lacks, and can choose the wrong order."], "caution": "Some of these results are doubtful; see the notes after them.", "structure": {"cell": {"a": 4.508, "c": 18.217}, "sites": [["Sc", "1a", 0, 0, 0], ["Sc", "1b", 0, 0, 0.5], ["Sc", "2g", 0, 0, 0.2527], ["Sc", "4i", 0, 0.5, 0.1244], ["Sc", "4i", 0, 0.5, 0.3753], ["Ti", "1c", 0.5, 0.5, 0], ["In", "1d", 0.5, 0.5, 0.5], ["In", "2h", 0.5, 0.5, 0.2507]], "relaxed_in": "r²SCAN", "starting_structure": "a calculated one from the Alexandria database"}, "values": {"sites": {"Sc1": {"Vzz_1e21_V_per_m2": 1.86, "asymmetry": 0.0, "isotope": "45Sc", "quadrupole_coupling_size_MHz": 9.88, "highest_NQR_line_MHz": 2.12}, "Sc2": {"Vzz_1e21_V_per_m2": -1.43, "asymmetry": 0.0, "isotope": "45Sc", "quadrupole_coupling_size_MHz": 7.58, "highest_NQR_line_MHz": 1.63}, "Sc3": {"Vzz_1e21_V_per_m2": -1.09, "asymmetry": 0.0, "isotope": "45Sc", "quadrupole_coupling_size_MHz": 5.81, "highest_NQR_line_MHz": 1.24}, "Sc4": {"Vzz_1e21_V_per_m2": -0.59, "asymmetry": 0.46, "isotope": "45Sc", "quadrupole_coupling_size_MHz": 3.15, "highest_NQR_line_MHz": 0.66}, "Sc5": {"Vzz_1e21_V_per_m2": -1.65, "asymmetry": 0.12, "isotope": "45Sc", "quadrupole_coupling_size_MHz": 8.76, "highest_NQR_line_MHz": 1.87}, "Ti": {"Vzz_1e21_V_per_m2": -1.84, "asymmetry": 0.0, "isotope": "49Ti", "quadrupole_coupling_size_MHz": 11.0, "highest_NQR_line_MHz": 2.35}, "In1": {"Vzz_1e21_V_per_m2": 0.52, "asymmetry": 0.0, "Vzz_axis": "along c", "isotope": "115In", "quadrupole_coupling_size_MHz": 9.65, "highest_NQR_line_MHz": 1.61}, "In2": {"Vzz_1e21_V_per_m2": 2.44, "asymmetry": 0.0, "Vzz_axis": "along c", "isotope": "115In", "quadrupole_coupling_size_MHz": 45.5, "highest_NQR_line_MHz": 7.58}}}, "ground_state": {"method": "r²SCAN", "program": "dft", "energy_above_hull_meV_per_atom": 49, "magnetic_order": "ferrimagnetic"}, "notes_on_the_results": {"notes": ["By Löwdin's projections, In1's p orbital along the axis of Vzz holds 1.01 electrons, and the two across it 1.02 each on average; In2's p orbital along the axis of Vzz holds 1.00 electrons, and the two across it 1.03 each on average. These counts move charge from anions to cations, so they compare only between sites with like neighbours, and to about 0.03 electron. In our tests an imbalance of under 0.2 electron followed the gradient poorly.", "At Sc1, Sc2, Sc3, Sc4, Sc5 and Ti, a coarser mesh of k-points may change the gradient by up to a quarter, or by 0.04 × 10²¹ V/m² where it is small."]}, "run_times": {"this_property": ["r²SCAN single point with electric field gradients, 2 runs (16 atoms, spin-polarised): 37 s (256 k-points) and 80 s (512 k-points) on 16 vCPUs (Intel Xeon).", "r²SCAN single point (16 atoms, 576 k-points, spin-polarised): 36 s on 16 vCPUs (AMD EPYC).", "Together these used 41 vCPU-minutes."]}}